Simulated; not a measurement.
{"series": "Permittivity and gap: rock-salt MgO, as a (111) film clamped to the lattice of an electrode", "what_changes": "the electrode", "about": "These values are gathered from the members' own records, and the series may have further members that aren't given here. A pair of members is compared in the methods that have both. The methods disagree on it if two put it in opposite orders, each by more than any stated margin, and it's otherwise too close to tell if one is within that margin. Signs are counted likewise. A percentage is null where the mean size is within the margin. Agreement between methods doesn't show that they're right.", "quantities": [{"quantity": "1000 over the static permittivity normal to the film", "methods_and_checks": ["DFT in VASP at 0 K, in small ordered cells, from structures that the learned potential PET-MAD proposed. Each functional has its own relaxations. Of the checks against measurements that bear on such cells, r²SCAN+rVV10 passed 2 and missed 1, as the members' records say. Measured films of about Mg₁₃Be₃O₁₆ have a permittivity of 18 (Lee and others), nearly twice MgO's, which this method misses: r²SCAN+rVV10 gives about 9.6, against MgO's 9.5."], "members": [{"member": "NbN", "r²SCAN+rVV10": 81.0, "PBEsol": 79.8, "LDA": 83.3}, {"member": "TiN", "note": "Its own record lists a doubt.", "r²SCAN+rVV10": 101.6, "PBEsol": 99.7, "LDA": 104.8}, {"member": "VN", "r²SCAN+rVV10": 116.1, "PBEsol": 113.8, "LDA": 119.3}], "agreement": {"margin": 0.9, "all methods": {"on_each_member's_sign": {"agree": 3, "disagree": 0}, "on_each_pair's_order": {"agree": 3, "disagree": 0}}, "PBEsol against r²SCAN+rVV10": {"on_each_member's_sign": {"agree": 3, "disagree": 0}, "on_each_pair's_order": {"agree": 3, "disagree": 0}, "mean_difference": -1.8, "mean_absolute_difference_as_percent_of_the_mean_size": 1.8, "mean_absolute_difference_in_changes_between_members_as_percent_of_their_mean_size": 3.1}, "LDA against r²SCAN+rVV10": {"on_each_member's_sign": {"agree": 3, "disagree": 0}, "on_each_pair's_order": {"agree": 3, "disagree": 0}, "mean_difference": 2.9, "mean_absolute_difference_as_percent_of_the_mean_size": 2.9, "mean_absolute_difference_in_changes_between_members_as_percent_of_their_mean_size": 2.6}}}, {"quantity": "1000 over the mean static permittivity", "methods_and_checks": ["DFT in VASP at 0 K, in small ordered cells, from structures that the learned potential PET-MAD proposed. Each functional has its own relaxations. Of the checks against measurements that bear on such cells, r²SCAN+rVV10 passed 2 and missed 1, as the members' records say. Measured films of about Mg₁₃Be₃O₁₆ have a permittivity of 18 (Lee and others), nearly twice MgO's, which this method misses: r²SCAN+rVV10 gives about 9.6, against MgO's 9.5."], "members": [{"member": "NbN", "r²SCAN+rVV10": 78.2, "PBEsol": 78.0, "LDA": 81.4}, {"member": "TiN", "note": "Its own record lists a doubt.", "r²SCAN+rVV10": 101.3, "PBEsol": 99.8, "LDA": 104.8}, {"member": "VN", "r²SCAN+rVV10": 116.8, "PBEsol": 114.5, "LDA": 119.7}], "agreement": {"margin": 0.9, "all methods": {"on_each_member's_sign": {"agree": 3, "disagree": 0}, "on_each_pair's_order": {"agree": 3, "disagree": 0}}, "PBEsol against r²SCAN+rVV10": {"on_each_member's_sign": {"agree": 3, "disagree": 0}, "on_each_pair's_order": {"agree": 3, "disagree": 0}, "mean_difference": -1.33, "mean_absolute_difference_as_percent_of_the_mean_size": 1.3, "mean_absolute_difference_in_changes_between_members_as_percent_of_their_mean_size": 5.4}, "LDA against r²SCAN+rVV10": {"on_each_member's_sign": {"agree": 3, "disagree": 0}, "on_each_pair's_order": {"agree": 3, "disagree": 0}, "mean_difference": 3.2, "mean_absolute_difference_as_percent_of_the_mean_size": 3.2, "mean_absolute_difference_in_changes_between_members_as_percent_of_their_mean_size": 1.6}}}, {"quantity": "the permittivity between fields of ±1 MV/cm normal to the film", "methods_and_checks": ["DFT in VASP at 0 K, in small ordered cells, from structures that the learned potential PET-MAD proposed. Each functional has its own relaxations. For such cells it has no check against measurements."], "members": [{"member": "NbN", "r²SCAN+rVV10": 12.5, "PBEsol": 12.6, "LDA": 12.1}, {"member": "TiN", "note": "Its own record lists a doubt.", "r²SCAN+rVV10": 9.78, "PBEsol": 10.0, "LDA": 9.5}, {"member": "VN", "r²SCAN+rVV10": 8.55, "PBEsol": 8.81, "LDA": 8.39}], "agreement": {"margin": 0.4, "all methods": {"on_each_member's_sign": {"agree": 3, "disagree": 0}, "on_each_pair's_order": {"agree": 3, "disagree": 0}}, "PBEsol against r²SCAN+rVV10": {"on_each_member's_sign": {"agree": 3, "disagree": 0}, "on_each_pair's_order": {"agree": 3, "disagree": 0}, "mean_difference": 0.193, "mean_absolute_difference_as_percent_of_the_mean_size": 1.9, "mean_absolute_difference_in_changes_between_members_as_percent_of_their_mean_size": 4.1}, "LDA against r²SCAN+rVV10": {"on_each_member's_sign": {"agree": 3, "disagree": 0}, "on_each_pair's_order": {"agree": 3, "disagree": 0}, "mean_difference": -0.28, "mean_absolute_difference_as_percent_of_the_mean_size": 2.7, "mean_absolute_difference_in_changes_between_members_as_percent_of_their_mean_size": 6.1}}}, {"quantity": "the gap, in eV", "methods_and_checks": ["DFT in VASP at 0 K, in small ordered cells, from structures that the learned potential PET-MAD proposed. Each functional has its own relaxations, but for the hybrids and any G₀W₀, which are on the r²SCAN+rVV10 structures. Of the checks against measurements that bear on such cells, HSE06 passed 1 and missed none, as the members' records say."], "members": [{"member": "NbN", "r²SCAN+rVV10": 4.56, "PBEsol": 3.76, "LDA": 3.97, "HSE06": 5.44, "dielectric-dependent hybrid": 6.72}, {"member": "TiN", "note": "Its own record lists a doubt.", "r²SCAN+rVV10": 5.54, "PBEsol": 4.67, "LDA": 4.98, "HSE06": 6.45, "dielectric-dependent hybrid": 7.86}, {"member": "VN", "r²SCAN+rVV10": 6.04, "PBEsol": 5.03, "LDA": 5.39, "HSE06": 6.97, "dielectric-dependent hybrid": 8.47, "G₀W₀": 8.16}], "agreement": {"margin": 0.02, "all methods": {"on_each_member's_sign": {"agree": 3, "disagree": 0}, "on_each_pair's_order": {"agree": 3, "disagree": 0}}, "PBEsol against r²SCAN+rVV10": {"on_each_member's_sign": {"agree": 3, "disagree": 0}, "on_each_pair's_order": {"agree": 3, "disagree": 0}, "mean_difference": -0.893, "mean_absolute_difference_as_percent_of_the_mean_size": 16.6, "mean_absolute_difference_in_changes_between_members_as_percent_of_their_mean_size": 14.2}, "LDA against r²SCAN+rVV10": {"on_each_member's_sign": {"agree": 3, "disagree": 0}, "on_each_pair's_order": {"agree": 3, "disagree": 0}, "mean_difference": -0.6, "mean_absolute_difference_as_percent_of_the_mean_size": 11.2, "mean_absolute_difference_in_changes_between_members_as_percent_of_their_mean_size": 6.1}, "HSE06 against r²SCAN+rVV10": {"on_each_member's_sign": {"agree": 3, "disagree": 0}, "on_each_pair's_order": {"agree": 3, "disagree": 0}, "mean_difference": 0.907, "mean_absolute_difference_as_percent_of_the_mean_size": 16.9, "mean_absolute_difference_in_changes_between_members_as_percent_of_their_mean_size": 3.4}, "dielectric-dependent hybrid against r²SCAN+rVV10": {"on_each_member's_sign": {"agree": 3, "disagree": 0}, "on_each_pair's_order": {"agree": 3, "disagree": 0}, "mean_difference": 2.3, "mean_absolute_difference_as_percent_of_the_mean_size": 42.8, "mean_absolute_difference_in_changes_between_members_as_percent_of_their_mean_size": 18.2}}}]}